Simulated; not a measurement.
{"formula": "La3ScGe2", "space_group": "Immm", "property": "orbital make-up of the electronic states", "method": {"name": "r²SCAN, with Löwdin's projections of the states", "program": "our DFT code", "known_error": "In our tests on 61 crystals, our DFT code and VASP agreed within 0.05 eV on a centre and 1 point on a share nine times in ten, but another choice of orbitals often changes a share by 10 to 60% of itself, and typically moves a centre by 0.1 eV, or by 0.3 for an early metal's d and 0.7 for a metal's p."}, "notes": ["Our DFT code projects the states on free atoms' orbitals, made orthogonal by Löwdin's method, and our own script averages over energy, so counts and shares are approximate.", "A shell's centre is the mean energy of the middle 80% of its filled states, over all its element's atoms, and its marks are the means around their 10% and 90% points. Its count includes its share of the bonds, so a formally empty shell has one too.", "Energies are from the Fermi level, and states are counted down to −12 eV, or −17 for La 5d, Sc 3d, Ge 4s and Ge 4p. A shell may have gaps between its marks, so its centre is a mean and needn't be a level. Weight in a distant band can pull a mark far out, and the centre too.", "Densities of states are of both spins, and are converged to about 5%, except beside narrow peaks and in dips. Those at the Fermi level are averaged over about 0.1 eV, so beside a steep edge they take in its tail.", "The rest of the states lies in shells that aren't named, such as most elements' outer s, or in no orbital, as between the atoms. Most metals' empty p shells aren't projected on, so their neighbours' counts and shares take in part of that weight.", "The d shells of La and Sc are wide enough to take in part of the neighbours' states, so their weight in the filled states and at the Fermi level can be too high.", "The f shell of La is empty in the free atom, so its count is mixed in from other states, and its weight in the filled states and at the Fermi level depends much on the projection."], "caution": "The crystal's structure or ground state is in some doubt; see the notes after the results.", "structure": {"cell": {"a": 4.397, "b": 4.689, "c": 16.544}, "sites": [["La", "2a", 0, 0, 0], ["La", "4j", 0.5, 0, 0.1803], ["Sc", "2c", 0.5, 0.5, 0], ["Ge", "4j", 0.5, 0, 0.3731]], "relaxed_in": "r²SCAN", "starting_structure": "a calculated one from the Alexandria database"}, "values": {"filled_shells": {"La 5d": {"electrons_per_atom": 2.2, "centre_eV": -1.56, "lower_mark_eV": -5.3, "upper_mark_eV": -0.3}, "La 4f": {"electrons_per_atom": 0.1, "centre_eV": -1.1, "lower_mark_eV": -3.2, "upper_mark_eV": -0.2}, "Sc 3d": {"electrons_per_atom": 1.7, "centre_eV": -1.22, "lower_mark_eV": -4.1, "upper_mark_eV": -0.2}, "Ge 4s": {"electrons_per_atom": 1.4, "centre_eV": -7.9, "lower_mark_eV": -8.2, "upper_mark_eV": -7.1}, "Ge 4p": {"electrons_per_atom": 3.1, "centre_eV": -1.74, "lower_mark_eV": -2.9, "upper_mark_eV": -0.8}}, "states_at_the_fermi_level_per_eV_per_atom": 0.73, "mean_states_per_eV_per_atom_in_ranges_from_the_fermi_level": {"−1.5 to 0 eV": 0.87, "−0.3 to 0 eV": 0.63, "0 to 0.3 eV": 0.77, "0 to 1.5 eV": 1.04}, "shares_at_the_fermi_level_percent": {"La 5d": 53, "Sc 3d": 24, "Ge 4p": 8, "La 4f": 6, "the rest": 9}, "states_at_the_fermi_level_per_eV_per_atom_of_its_element": {"La 5d": 0.77, "La 4f": 0.09, "Sc 3d": 1.05, "Ge 4s": 0.009, "Ge 4p": 0.17}}, "ground_state": {"method": "r²SCAN", "program": "our DFT code", "energy_above_hull_meV_per_atom": 79, "magnetic_order": "ferromagnetic"}, "notes_on_the_results": {"notes": ["Within 1.5 eV of the Fermi level the density of states, per eV and atom and averaged over about 0.1 eV, is highest (1.43) at the upper end of that range. Within 1.5 eV of the Fermi level it is lowest (0.58) at −0.15 eV.", "The remaining notes are on the crystal's structure and ground state.", "DFT often gives a metal weak moments that the real one lacks, so this one's may not be real."]}, "run_times": {"this_property": ["Our DFT code, r²SCAN single point with density of states (6 atoms, 9×9×9 k-mesh, 16×16×16 k-mesh for the density of states, spin-polarised): 2.2 min on 16 vCPUs (Intel Xeon)."]}}